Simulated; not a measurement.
{"formula": "IrGe", "space_group": "Pnma", "property": "relaxed structure and ground state", "method": {"name": "revPBE+D3", "program": "dft", "in_general": "The crystal is relaxed with density functional theory in a plane-wave PAW code, using revPBE+D3, with spin. That is revPBE, a GGA functional, with the D3(BJ) correction for dispersion forces. DFT starts from a learned potential's guess (PET-MAD or PET-OMat) where that lies near the starting structure, and from the starting structure too where the guess goes far. A few collinear magnetic orders are tried wherever a moment survives, and the relaxation keeps the starting symmetry unless such an order lowers it. All this is at 0 K, for perfectly ordered crystals, without zero-point energy, spin–orbit coupling or a Hubbard U."}, "values": {"volume_Å3_per_atom": 15.26, "density_g_per_cm3": 14.41, "formation_energy_eV_per_atom": -0.352, "band_gap_eV": 0.0, "magnetic_order": "none"}, "structure": {"cell": {"a": 5.585, "b": 3.485, "c": 6.271}, "sites": [["Ir", "4c", 0.0064, 0.25, 0.2033], ["Ge", "4c", 0.1879, 0.25, 0.5743]], "relaxed_in": "revPBE+D3", "starting_structure": "a measured one from the Crystallography Open Database", "before_relaxation": {"space_group": "Pnma", "cell": {"a": 5.611, "b": 3.49, "c": 6.281}, "sites": [["Ir", "4c", 0.01, 0.25, 0.192], ["Ge", "4c", 0.185, 0.25, 0.59]]}}, "measured": ["Measured at an unlisted temperature: a = 5.611 Å, b = 3.490 Å and c = 6.281 Å (Wyckoff, Crystal Structures, volume 1, 1963; COD 9008933). The relaxed volume is 0.8% smaller. In the measured cell, the relaxed fractional coordinates put every atom within 0.10 Å of its measured place."], "notes_on_the_results": {"notes": ["Relaxed IrGe: space group Pnma, 8 atoms in the primitive cell, 15.26 Å³ per atom, 14.41 g/cm³", "Neighbours: Ir has 6 Ge at 2.48 to 2.57 Å and 4 Ir (2 at 2.85 and 2 at 3.09 Å). Ge has 6 Ir at 2.48 to 2.57 Å and 2 Ge at 2.88 Å.", "Formation energy: −0.352 eV per atom, from fcc Ir (space group Fm-3m) and Ge (space group Fd-3m).", "Magnetism: no moments. No lower state came from starting with parallel spins.", "Band gap (revPBE+D3): none, so it is a metal. The density of states at the Fermi level, averaged over about 0.1 eV, is 0.54 per eV per atom."]}, "run_times": {"this_calculation": ["revPBE+D3 single point, 5 runs (8 atoms): from 5 s (240 k-points, light settings) to 10 s (672 k-points) on 4 vCPUs (AMD EPYC), summing to 36 s.", "revPBE+D3 relaxation (8 atoms, 320 k-points, 7 steps): 15 s on 4 vCPUs (AMD EPYC).", "revPBE+D3 single point with band energies (8 atoms, 360 k-points, bands at 315 k-points): 13 s on 4 vCPUs (AMD EPYC).", "s-dftd3, D3 dispersion energies at several volumes (8 atoms): 2 s on 4 vCPUs (AMD EPYC).", "Together these used 4.4 vCPU-minutes."]}}